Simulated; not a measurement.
{"material": "amorphous Hf₅₇Si₄₃ oxynitride with 12% N", "nominal_atomic_percent": {"Hf": 19.75, "N": 7.84, "O": 57.52, "Si": 14.9}, "how_its_cells_were_made": "The learned potential PET-MAD-S 1.6 cooled 6 melts of about 101 atoms (starting temperature 4200 to 4500 K) at 92 to 99 K/ps, with its pressure corrected to DFT's, to 45% of their starting temperature, and then to 300 K in a few ps. VASP, in r²SCAN+rVV10 without spin, then relaxed each glass's atoms and volume at 0 K. Springs kept the hot anions from pairing. So fast a quench leaves more disorder than a real glass has, and the composition may really crystallise or unmix.", "cell": "Number 6 of 6. One cell's values scatter about the glass's.", "atoms_in_the_cell": {"Hf": 20, "N": 8, "O": 58, "Si": 15}, "structure": {"method": "A learned potential's quench, last relaxed in r²SCAN+rVV10 by our DFT code.", "cubic_cell_side_angstrom": 10.847, "positions_angstrom": {"Hf": [[7.31, 7.92, 2.91], [9.26, 8.71, 5.55], [4.66, 8.03, 10.64], [9.53, 4.11, 1.32], [1.12, 0.13, 7.03], [5.84, 4.13, 6.59], [3.18, 2.43, 7.01], [4.9, 4.34, 9.83], [9.74, 9.58, 1.83], [7.12, 1.94, 2.07], [8.23, 5.09, 4.13], [3.98, 1.98, 1.19], [5.58, 0.52, 8.52], [0.73, 6.52, 3.44], [1.55, 3.13, 9.7], [4.17, 10.14, 6.06], [1.83, 0.89, 3.61], [4.22, 8.69, 3.1], [1.62, 7.88, 0.62], [9.5, 0.91, 4.65]], "N": [[2.27, 6.79, 7.09], [0.55, 3.44, 0.83], [7.07, 5.83, 2.58], [2.69, 2.83, 2.79], [7.93, 10.81, 0.84], [5.82, 8.74, 1.49], [7.67, 1.01, 3.67], [0.6, 9.98, 0.35]], "O": [[6.67, 4.42, 8.75], [4.37, 7.83, 8.69], [1.67, 5.75, 1.74], [2.46, 7.55, 4.23], [3.57, 0.44, 7.71], [10.15, 4.39, 5.67], [8.73, 8.64, 7.41], [9.2, 4.03, 8.25], [4.75, 5.61, 7.33], [2.38, 1.07, 5.6], [8.58, 2.37, 0.51], [4.33, 8.09, 6.09], [0.25, 7.62, 5.29], [5.47, 2.85, 0.13], [2.68, 0.24, 1.8], [6.14, 4.96, 4.75], [9.63, 8.62, 9.84], [1.36, 4.77, 4.1], [9.88, 5.49, 2.87], [4.21, 3.34, 5.3], [0.01, 0.22, 3.08], [7.8, 3.96, 6.06], [5.83, 10.04, 7.26], [8.39, 3.39, 2.88], [1.75, 3.63, 6.35], [5.27, 2.46, 7.54], [5.48, 0.59, 1.46], [1.32, 1.83, 8.16], [10.58, 10.39, 5.73], [2.97, 9.38, 10.6], [1.69, 7.0, 9.78], [0.69, 9.79, 8.5], [8.13, 6.54, 8.76], [2.12, 9.37, 6.26], [8.34, 7.06, 4.73], [6.13, 9.47, 4.01], [9.77, 0.54, 9.69], [0.34, 8.07, 2.16], [1.01, 4.77, 8.8], [7.3, 1.24, 9.25], [3.06, 3.83, 0.43], [8.57, 8.1, 1.44], [9.51, 1.97, 6.43], [8.93, 9.34, 3.61], [3.37, 7.76, 1.51], [3.33, 3.51, 8.8], [2.66, 1.27, 10.46], [10.58, 6.9, 8.02], [5.26, 2.64, 2.86], [5.65, 10.0, 10.11], [8.67, 4.95, 10.65], [5.28, 7.21, 3.77], [4.94, 6.06, 10.69], [0.35, 2.32, 4.39], [5.41, 0.72, 5.25], [4.21, 4.95, 3.06], [8.02, 10.46, 5.66], [3.33, 10.21, 4.03]], "Si": [[4.08, 3.44, 3.67], [0.75, 3.73, 5.14], [4.0, 7.08, 7.32], [8.17, 4.96, 9.13], [1.9, 4.1, 1.62], [10.57, 9.96, 9.74], [2.17, 10.69, 0.28], [6.74, 0.0, 4.68], [8.39, 1.04, 10.4], [6.32, 10.18, 0.76], [1.21, 6.32, 8.37], [9.26, 7.67, 8.55], [5.61, 5.7, 3.39], [9.21, 3.5, 6.72], [1.87, 7.83, 5.75]]}}, "density": {"method": "The volume that VASP's r²SCAN+rVV10 gave after the learned potential's quench.", "known_error": "It was 4% from the measured density (root mean square) in 45 oxide glasses and dense films.", "g_per_cm3": 6.55}, "thermal_conductivity": {"method": "Calculated by the harmonic theory of Allen and Feldman, in r²SCAN+rVV10 without spin, by our plane-wave PAW DFT code. That relaxed the cell's atoms again at its volume, to 0.003 eV/Å, and found its force constants by perturbation theory, at 500 eV and Γ. They were interpolated to 4×4×4 wavevectors, with the long-ranged forces of the Born charges. A mode's diffusivity sums its couplings to the others by the heat flux, and we gave that sum's delta function a Gaussian's standard deviation of 1.3 meV, which is four spacings of the lower half of the modes. The modes have Bose–Einstein statistics, and the structure is frozen at every temperature. Anharmonicity, the long free paths of sound waves, any electrons' heat and a film's interfaces are left out.", "known_error": "It usually reads low, and it failed its check on films. For about 55 bulk oxide glasses at room temperature, it gave a median 0.8 of the measured value, and 0.65 to 1.1 for eight in ten. About a quarter of those were measured as diffusivities, which we multiplied by our own heat capacities. For 19 oxide and nitride films the median was 0.8 too, but that range was 0.5 to 1.6, and it predicted the changes between one laboratory's films no better than assuming none. In–Zn and In–Ga–Zn oxides read 0.45 to 0.75, and no oxide of Hf or Zr could be checked. Other temperatures are nearly unchecked, and the cold values can be much lower still, as Si₃N₄'s was at 100 K.", "cautions": ["Some of these results are doubtful; see the notes after them."], "at_300_k_w_per_m_k": 0.691, "along_x_y_and_z_at_300_k_w_per_m_k": [0.714, 0.704, 0.655], "by_temperature_w_per_m_k": {"100 K": 0.351, "150 K": 0.476, "200 K": 0.569, "250 K": 0.638, "300 K": 0.691, "400 K": 0.762, "500 K": 0.805, "600 K": 0.833}, "notes_on_the_results": {"cautions": ["In this cell, some interpolated modes away from Γ are imaginary, and are left out."]}}, "dielectric_response": {"method": "Perturbation theory in r²SCAN+rVV10 by our DFT code, on a shifted 2×2×2 mesh, with the ions' part from the harmonic modes at Γ. One soft mode can dominate that part in a cell.", "known_error": "These weren't themselves checked against measurements. In 356 oxide cells both constants were a median 2% above those of a method in VASP, whose static constant erred by about 25% against measured oxides. That one was 1.6 to 1.8 times too high for five of nine films with much La or Zr, and only 0.4 to 0.6 of the four highest measured constants, those of Nb₂O₅, SrTa₂O₆, LaLuO₃ and a bismuth borate.", "electronic_dielectric_constant": 3.69, "static_dielectric_constant": 12.7, "mean_born_charges_e": {"Hf": 4.71, "N": -2.47, "O": -2.18, "Si": 3.47}}, "run_times": ["r²SCAN+rVV10 relaxation, perturbation theory with a field and Allen–Feldman sums in our DFT code (101 atoms): 666 s on 16 vCPUs (AMD EPYC)."]}